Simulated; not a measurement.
{"formula": "Sr2Au4InSn3", "space_group": "P-4m2", "property": "plasma frequency and Fermi velocity", "method": {"name": "r²SCAN", "program": "The DFT code and BoltzTraP2 26.3.1", "known_error": "In our tests on 28 metals, its plasma frequencies missed the measured ones by 13% in the median and were mostly too high, most of all in the magnets Fe and FeSn, at 1.7 and 2.6 times the measured."}, "notes": ["BoltzTraP2 interpolated the bands from 216 irreducible k-points. The sums over the Fermi surface are at 300 K, without spin–orbit coupling. The plasma frequency is Drude's, unscreened. All electrons are taken to have one mean free path λ, which isn't calculated. Correlations that make electrons heavier are left out."], "structure": {"cell": {"a": 4.693, "c": 11.348}, "sites": [["Sr", "2g", 0, 0.5, 0.2395], ["Au", "1a", 0, 0, 0], ["Au", "1b", 0.5, 0.5, 0], ["Au", "2g", 0, 0.5, 0.6351], ["In", "1c", 0.5, 0.5, 0.5], ["Sn", "1d", 0, 0, 0.5], ["Sn", "2g", 0, 0.5, 0.8715]], "relaxed_in": "r²SCAN", "starting_structure": "a calculated one from the Alexandria database"}, "values": {"plasma_frequency_eV": 5.13, "rms_fermi_velocity_1e5_m_per_s": 7.92, "resistivity_times_mean_free_path_1e-16_ohm_m2": 15.3, "lowest_plasma_frequency_eV": 4.32, "highest_plasma_frequency_eV": 5.49, "resistivity_times_mean_free_path_along_best_axis_1e-16_ohm_m2": 13.3, "resistivity_times_mean_free_path_along_worst_axis_1e-16_ohm_m2": 21.9}, "ground_state": {"method": "r²SCAN", "program": "dft", "energy_above_hull_meV_per_atom": 0, "magnetic_order": "none"}, "notes_on_the_results": {"notes": ["The plasma frequency is 5.49 eV in the ab plane and 4.32 along c, with a root mean square of 5.13. On their own k-mesh, these sums have 0.40 states per eV and atom at the Fermi level.", "The resistivity times λ is 13.3 × 10⁻¹⁶ Ω m² in the ab plane and 21.9 along c, with a harmonic mean of 15.3."]}, "run_times": {"this_property": ["r²SCAN single point with band energies (10 atoms, 196 k-points, bands at 40 k-points): 31 s on 4 vCPUs (AMD EPYC).", "r²SCAN single point with band energies, 4 runs (10 atoms, 196 k-points): from 17 s (bands at 92 k-points) to 45 s (bands at 320 k-points) on 16 vCPUs (AMD EPYC), summing to 2.2 min.", "BoltzTraP2, band interpolation and Boltzmann transport, 3 runs (10 atoms, 6 bands): from 9 s (40 irreducible k-points) to 11 s (216 irreducible k-points) on 4 vCPUs (AMD EPYC), summing to 31 s.", "Together these used 39 vCPU-minutes."]}}